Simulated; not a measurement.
{"material": "amorphous SiO₂/largely crystalline HfO₂ with an oxide layer of 50% La and 50% Sm", "family": "dipole layers between amorphous silica and largely crystalline hafnia", "design": {"dopant": "La", "codopant": "Sm", "share": 50}, "added_cations_1e14_per_cm2": {"La": 3.63, "Sm": 3.63}, "method": "Learned potentials made this structure. NEP89 quenched the two films, and PET-MAD relaxed them, and then, with every mass set to 25 u, melted the middle of the stack at 5000 K, held it at 3200 K for 4.5 ps, cooled it to 1400 K in 9 ps and then to 100 K, and relaxed it. r²SCAN in our DFT code at 500 eV (PAW, Γ point, dipole correction) then relaxed it for up to 12 steps, towards 0.12 eV/Å. Atoms tagged 0 stayed where the potentials put them, and those tagged 2 moved as one body. The undoped stacks' and crystalline oxides' values were calculated beforehand in our DFT code, with the same PAW files. A threshold shift is the vacuum step of a blank, which is the same stack with a layer of HfO₂, less this stack's. The learned potential is poor for open 4f shells, so it melted Y in place of Sm, and only the DFT relaxation tells the two apart. There Sm is trivalent, with its 4f electrons held in the core, so their levels are left out of the gap.", "check_against_measurements": "This method missed its check: for six elements, differences between mean shifts were 0.32 V off, where 0.25 was allowed and predicting no change gives 0.44. That supports a large change's direction, and not its size. The other quantities are unchecked. No measured shift was compared for Sm.", "limits": "There is no silicon channel, gate metal or fixed charge, and the layer was put at the interface by hand. The potentials have no explicit long-range electrostatics. PET-MAD's energies favour large dipoles more than r²SCAN's do, so it probably exaggerates differences between layers. The slab's free faces can set its gap. The melt's height is fixed by an assumed volume for each oxide, which the added thickness mostly repeats.", "note": "This is one small glass. Its step scatters from glass to glass by 0.6 to 1.2 V, depending on the layer, so only the mean of many is a prediction. A state's shares are as our DFT code divides it among the atoms, and another division would give other shares.", "caution": "Some of these results are doubtful; see the notes after them.", "zero_of_the_shifts": "The blank only adds HfO₂ to HfO₂, which should shift nothing, yet its vacuum step lies 0.26 ± 0.05 V from that of the stack with no layer, for an unknown cause. So the zero of these shifts is unsure by about that much, and those from the blank were mostly more negative than the measured ones.", "threshold_shift_of_all_cells_V": {"mean": -0.546, "standard_error": 0.072, "cells": 128, "mean_from_the_stack_with_no_layer": -0.282}, "r2SCAN": {"vacuum_step_hafnia_less_silica_eV": -1.225, "slab_gap_eV": 4.244, "highest_filled_state_shares": {"O": 0.93, "Si": 0.01, "Hf": 0.01, "Sm": 0.01, "La": 0.04}, "lowest_empty_state_shares": {"O": 0.39, "Si": 0.0, "Hf": 0.6, "Sm": 0.01, "La": 0.0}, "threshold_shift_V": 0.249, "largest_force_left_eV_per_angstrom": 0.12, "dopants": {"La": {"effective_coordination_number": 4.88, "oxygen_bond_angstrom": 2.381, "share_of_its_oxygens_on_Si": 0.63, "share_of_its_oxygens_on_Hf": 0.42}, "Sm": {"effective_coordination_number": 5.53, "oxygen_bond_angstrom": 2.316, "share_of_its_oxygens_on_Si": 0.2, "share_of_its_oxygens_on_Hf": 0.7}}, "Si_O_Si_bridges": 42, "oxygens_on_one_Si": 12, "O_O_bonds": 0}, "structure_from_the_learned_potentials": {"cell_angstrom": [10.5, 10.5, 30.0], "elements": "O O O O O O Si O Si Si Si O O O O O Si Si Si O O O O O O Si Si Si O O O Si O O O O Si O O O O Si O O O O Si Si O O Si Si O O Si O O O O O Si Si Si Si O O O Si O O O Si O O Hf O O Hf O Hf O O O Hf O Hf O O O O Hf O Hf Hf Hf Hf O O O O O O Hf O O O Hf O Hf O O O O Hf O O Hf Hf O O O Hf O O Hf O Hf O O O Hf Hf O O O Hf Hf O O O O Hf O O O O Sm La O O O Sm O O O O O Sm O O La La Sm La", "tags": "10111001101101000101001001100010000101111001000010001111001111100101010121112212222122111221211121121122211112112222121221122112211122122111222111111111111111111111", "positions_angstrom": [[8.007, 2.749, 9.968], [5.072, 6.774, 6.721], [7.672, 5.426, 9.298], [8.13, 4.71, 11.776], [9.084, 6.591, 13.375], [7.881, 7.636, 6.384], [1.552, 8.604, 6.727], [5.503, 5.986, 10.269], [4.052, 5.396, 10.039], [4.148, 9.952, 6.559], [7.614, 0.105, 11.93], [9.532, 2.729, 14.228], [2.979, 3.093, 6.628], [1.615, 2.162, 11.435], [3.766, 5.393, 8.451], [9.77, 1.144, 8.816], [4.413, 2.364, 6.86], [5.562, 9.436, 13.694], [8.202, 1.289, 9.22], [3.653, 3.932, 10.653], [1.189, 4.68, 8.21], [5.832, 3.13, 6.552], [1.854, 7.245, 12.882], [2.469, 7.542, 7.591], [9.342, 5.638, 5.663], [1.781, 6.303, 11.555], [3.009, 7.624, 14.019], [9.357, 4.074, 6.11], [6.7, 7.83, 8.576], [0.802, 9.751, 7.59], [0.79, 6.636, 10.304], [0.252, 5.694, 9.071], [4.373, 0.968, 6.012], [9.897, 6.681, 8.071], [2.63, 5.498, 6.128], [7.531, 7.237, 11.188], [3.447, 0.871, 9.013], [7.588, 1.576, 12.7], [0.874, 10.188, 10.35], [3.263, 3.022, 13.178], [6.538, 5.982, 13.456], [7.42, 2.819, 6.832], [1.883, 1.278, 8.83], [0.934, 4.94, 15.932], [0.444, 3.66, 6.022], [4.423, 2.023, 8.448], [1.805, 4.212, 6.753], [0.62, 0.262, 8.829], [8.877, 9.825, 12.497], [3.784, 10.035, 8.152], [9.432, 7.019, 6.531], [6.34, 7.835, 6.998], [2.181, 8.339, 15.202], [9.957, 4.547, 9.894], [6.854, 6.717, 9.793], [3.217, 6.482, 10.877], [8.34, 2.939, 5.424], [7.462, 1.465, 7.765], [7.056, 2.857, 14.988], [3.48, 0.516, 10.596], [2.576, 3.454, 11.794], [7.773, 6.184, 12.454], [8.115, 1.9, 14.214], [3.541, 6.37, 7.176], [8.438, 3.956, 7.508], [7.639, 0.227, 10.281], [2.795, 9.296, 5.854], [8.409, 4.294, 10.211], [5.598, 9.187, 6.434], [1.927, 10.444, 12.76], [0.24, 7.899, 5.987], [1.974, 0.506, 11.286], [7.695, 3.072, 22.558], [5.628, 8.536, 17.09], [4.607, 8.318, 18.884], [0.45, 7.78, 17.009], [7.695, 10.073, 22.559], [3.857, 1.318, 23.055], [3.496, 10.309, 18.67], [1.191, 6.567, 24.15], [7.739, 1.32, 24.515], [10.223, 6.569, 22.757], [10.222, 3.069, 22.759], [7.844, 3.065, 20.421], [2.486, 4.818, 24.527], [1.192, 3.067, 24.151], [8.429, 8.337, 20.806], [5.64, 6.602, 19.441], [8.963, 1.34, 20.962], [7.738, 4.82, 24.514], [6.446, 3.067, 24.145], [0.804, 9.56, 19.133], [9.109, 4.818, 23.043], [2.496, 2.92, 20.5], [4.623, 4.778, 18.863], [7.637, 10.252, 20.473], [0.045, 1.318, 24.571], [1.202, 1.218, 20.684], [5.962, 9.734, 19.519], [5.299, 1.317, 24.576], [6.465, 1.532, 20.405], [6.082, 1.231, 17.344], [1.192, 10.067, 24.151], [0.045, 4.819, 24.573], [2.445, 6.571, 22.569], [3.738, 4.559, 20.74], [10.339, 1.342, 19.179], [8.632, 4.886, 20.912], [6.745, 10.015, 16.274], [10.221, 10.067, 22.76], [8.827, 10.325, 18.866], [3.724, 1.219, 20.88], [4.97, 10.068, 22.764], [6.446, 6.566, 24.144], [2.486, 1.321, 24.528], [5.298, 8.316, 24.576], [5.007, 1.144, 19.073], [9.109, 1.318, 23.043], [3.521, 6.326, 14.918], [2.444, 3.072, 22.568], [7.696, 6.572, 22.558], [7.591, 6.512, 20.33], [2.824, 1.985, 15.838], [2.486, 8.32, 24.525], [3.858, 8.317, 23.054], [8.622, 6.768, 18.729], [9.54, 8.438, 18.239], [5.299, 4.817, 24.576], [7.738, 8.319, 24.513], [6.51, 4.041, 19.285], [2.346, 10.045, 20.423], [2.096, 6.59, 16.521], [0.044, 8.316, 24.573], [4.97, 3.068, 22.764], [2.944, 5.249, 17.81], [6.446, 10.066, 24.145], [9.109, 8.318, 23.043], [5.39, 4.444, 16.885], [0.99, 3.312, 19.312], [3.645, 8.51, 20.762], [4.97, 6.567, 22.762], [3.857, 4.817, 23.055], [2.444, 10.074, 22.569], [3.766, 2.799, 18.756], [0.839, 1.322, 17.521], [8.18, 0.537, 15.101], [1.842, 3.321, 17.284], [4.734, 2.575, 14.866], [5.266, 0.158, 14.761], [8.826, 2.7, 18.7], [0.511, 10.351, 15.305], [7.359, 3.472, 17.151], [6.154, 9.937, 12.283], [6.733, 8.677, 14.565], [3.034, 7.892, 17.771], [1.573, 4.748, 12.056], [4.29, 8.444, 13.464], [1.848, 9.838, 16.955], [8.402, 8.855, 16.667], [8.121, 5.208, 16.12], [1.199, 1.582, 14.15], [9.545, 8.912, 14.418], [9.618, 4.903, 14.696], [6.122, 6.474, 15.593]]}, "structure_after_r2SCAN": {"cell_angstrom": [10.5, 10.5, 30.0], "elements": "O O O O O O Si O Si Si Si O O O O O Si Si Si O O O O O O Si Si Si O O O Si O O O O Si O O O O Si O O O O Si Si O O Si Si O O Si O O O O O Si Si Si Si O O O Si O O O Si O O Hf O O Hf O Hf O O O Hf O Hf O O O O Hf O Hf Hf Hf Hf O O O O O O Hf O O O Hf O Hf O O O O Hf O O Hf Hf O O O Hf O O Hf O Hf O O O Hf Hf O O O Hf Hf O O O O Hf O O O O Sm La O O O Sm O O O O O Sm O O La La Sm La", "tags": "10111001101101000101001001100010000101111001000010001111001111100101010121112212222122111221211121121122211112112222121221122112211122122111222111111111111111111111", "positions_angstrom": [[8.036, 2.75, 9.978], [5.072, 6.774, 6.721], [7.657, 5.422, 9.283], [8.088, 4.758, 11.767], [8.923, 6.7, 13.3], [7.881, 7.636, 6.384], [1.552, 8.604, 6.727], [5.488, 5.943, 10.258], [4.027, 5.379, 10.047], [4.148, 9.952, 6.559], [7.408, 0.089, 11.879], [9.203, 2.635, 14.149], [2.979, 3.093, 6.628], [1.591, 2.149, 11.369], [3.766, 5.393, 8.451], [9.77, 1.144, 8.816], [4.413, 2.364, 6.86], [5.325, 9.388, 13.589], [8.202, 1.289, 9.22], [3.625, 3.915, 10.662], [1.189, 4.68, 8.21], [5.832, 3.13, 6.552], [1.668, 7.253, 12.798], [2.469, 7.542, 7.591], [9.342, 5.638, 5.663], [1.723, 6.309, 11.497], [2.73, 7.657, 13.98], [9.357, 4.074, 6.11], [6.7, 7.83, 8.576], [0.802, 9.751, 7.59], [0.783, 6.686, 10.236], [0.252, 5.694, 9.071], [4.373, 0.968, 6.012], [9.897, 6.681, 8.071], [2.63, 5.498, 6.128], [7.456, 7.29, 11.129], [3.447, 0.871, 9.013], [7.237, 1.546, 12.639], [0.892, 10.172, 10.34], [3.074, 3.09, 13.219], [6.406, 6.003, 13.367], [7.42, 2.819, 6.832], [1.883, 1.278, 8.83], [0.556, 5.005, 15.831], [0.444, 3.66, 6.022], [4.423, 2.023, 8.448], [1.805, 4.212, 6.753], [0.62, 0.262, 8.829], [8.691, 9.901, 12.512], [3.784, 10.035, 8.152], [9.432, 7.019, 6.531], [6.34, 7.835, 6.998], [1.842, 8.39, 15.101], [9.951, 4.563, 9.908], [6.814, 6.702, 9.76], [3.194, 6.464, 10.887], [8.34, 2.939, 5.424], [7.462, 1.465, 7.765], [6.717, 2.941, 14.84], [3.502, 0.518, 10.589], [2.499, 3.468, 11.769], [7.642, 6.245, 12.384], [7.75, 1.882, 14.154], [3.541, 6.37, 7.176], [8.438, 3.956, 7.508], [7.555, 0.234, 10.238], [2.795, 9.296, 5.854], [8.4, 4.306, 10.212], [5.598, 9.187, 6.434], [1.979, 10.472, 12.751], [0.24, 7.899, 5.987], [1.997, 0.495, 11.265], [7.189, 3.078, 22.498], [5.144, 8.531, 16.988], [4.145, 8.338, 18.812], [-0.008, 7.824, 16.856], [7.189, 10.079, 22.499], [3.351, 1.324, 22.996], [3.052, 10.339, 18.644], [0.685, 6.573, 24.091], [7.233, 1.326, 24.456], [9.717, 6.575, 22.697], [9.716, 3.075, 22.699], [7.383, 3.092, 20.387], [1.98, 4.824, 24.467], [0.686, 3.073, 24.091], [7.924, 8.334, 20.761], [5.176, 6.641, 19.363], [8.486, 1.334, 20.914], [7.232, 4.825, 24.454], [5.94, 3.072, 24.085], [0.348, 9.568, 19.093], [8.603, 4.824, 22.983], [2.043, 2.935, 20.441], [4.175, 4.81, 18.814], [7.168, 10.25, 20.408], [-0.461, 1.324, 24.512], [0.755, 1.228, 20.624], [5.512, 9.763, 19.407], [4.793, 1.323, 24.517], [6.012, 1.558, 20.307], [5.583, 1.241, 17.23], [0.686, 10.072, 24.092], [-0.461, 4.825, 24.513], [1.939, 6.577, 22.51], [3.273, 4.575, 20.682], [9.868, 1.335, 19.145], [8.206, 4.897, 20.874], [6.33, 9.995, 16.247], [9.715, 10.073, 22.7], [8.367, 10.322, 18.821], [3.269, 1.235, 20.822], [4.464, 10.073, 22.704], [5.94, 6.572, 24.085], [1.98, 1.327, 24.468], [4.792, 8.322, 24.516], [4.552, 1.161, 19.007], [8.603, 1.324, 22.984], [3.188, 6.369, 14.918], [1.938, 3.078, 22.508], [7.19, 6.577, 22.498], [7.136, 6.49, 20.251], [2.399, 1.732, 15.827], [1.98, 8.326, 24.465], [3.352, 8.323, 22.994], [8.23, 6.769, 18.704], [9.154, 8.437, 18.192], [4.793, 4.823, 24.516], [7.232, 8.325, 24.453], [6.098, 4.158, 19.287], [1.886, 10.049, 20.364], [1.689, 6.669, 16.456], [-0.462, 8.322, 24.513], [4.464, 3.073, 22.704], [2.529, 5.335, 17.768], [5.94, 10.072, 24.086], [8.603, 8.323, 22.983], [4.943, 4.416, 16.84], [0.545, 3.329, 19.262], [3.188, 8.526, 20.705], [4.464, 6.572, 22.702], [3.351, 4.823, 22.995], [1.938, 10.08, 22.509], [3.326, 2.826, 18.694], [0.265, 1.358, 17.443], [7.741, 0.577, 15.123], [1.399, 3.334, 17.187], [4.39, 2.417, 14.947], [4.958, 0.105, 14.632], [8.401, 2.722, 18.703], [0.111, 10.438, 15.1], [6.984, 3.496, 17.098], [5.975, 9.824, 12.18], [6.459, 8.656, 14.528], [2.543, 7.966, 17.736], [1.482, 4.751, 11.948], [4.066, 8.375, 13.412], [1.506, 10.012, 16.794], [7.968, 8.87, 16.679], [7.697, 5.309, 16.072], [0.879, 1.579, 13.934], [9.155, 8.892, 14.473], [9.198, 4.88, 14.583], [5.704, 6.464, 15.478]]}, "notes_on_the_results": {"known_limit": "Where our DFT code holds a lanthanide's 4f shell in the core, it uses pslibrary's PAW files with an added f projector. That projector was set by agreement with VASP, so a repeat in VASP isn't wholly independent. "}, "run_times": ["melt and quench of 2 cells with the learned potential PET-MAD, 64 runs (164 atoms): 2,513 to 6,662 s each on 4 vCPUs (AMD EPYC, Intel Xeon).", "r²SCAN relaxation in our DFT code, 128 runs (164 atoms): 166 to 1,082 s each on 16 vCPUs (AMD EPYC, Intel Xeon).", "HSE06 single point in our DFT code, 4 runs (164 atoms): 564 to 1,004 s each on 16 vCPUs (AMD EPYC, Intel Xeon)."]}